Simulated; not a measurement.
{"property": "energy of a planar fault", "host": "BeSe", "host_structure": "zinc-blende", "fault": "extrinsic stacking fault on (1 1 1)", "series": ["The extrinsic stacking fault on (1 1 1) in zinc-blende crystals", "Planar faults in zinc-blende BeSe"], "definition": "The energy is the excess over the perfect crystal, for each unit of the fault's area.", "method": "r²SCAN, with plane waves and PAW, in a periodic cell of 32 atoms with no vacuum, and one fault in its 48 Å. The stacking defines the structure, so none was searched for. The atoms and the cell relaxed along the normal, keeping the threefold symmetry. The plane waves faded out smoothly about a cutoff of 450 eV, with Gaussian smearing of 0.01 eV, and energies are taken to zero width. It was relaxed on 7×7×1 k-points, and its energy is on 13×13×1. The DFT code's search for lower electronic states ran on each final structure, and included magnetic ones. HSE06, PBEsol and LDA repeated it as single points on r²SCAN's structures, at 300, 300 and 300 eV. The structures were scaled by 0.993 for PBEsol and 0.984 for LDA, which brings the pure host to that functional's own volume. HSE06 took the coarser mesh, and its energies add r²SCAN's change from that to the finer one. TASK gave band edges alone. There is no spin–orbit coupling, and no vibration or temperature. Neighbours are listed out to 2.73 Å, or to 1.22 times the nearest one's distance if that is more.", "known_errors": "Against measured intrinsic, I2 and single Shockley faults in 20 semiconductors, the median error was 10% (6 mJ/m²) in r²SCAN, 11% in HSE06, 18% in PBEsol and 29% in LDA. r²SCAN missed by a factor of 1.7 to 4.6 in ZnO, where it was low, and in GaN, InN, BeO, ZnS and ZnSe, where it was high. Other stackings' energies weren't checked. Cells half as long again moved 14 faults' energies by 1.2 mJ/m² (0.5%) on average, and at most by 9 (2.5%).", "fault_energy_mJ_per_m2": {"r2SCAN": 35.5, "HSE06": 33.6, "PBEsol": 22.1, "LDA": 23.1}, "agreement": "The methods agree on the sign. They span 13.4, or 47% of their mean size.", "band_edges": {"about": "These are one-electron levels of the repeated cell, with no exciton. Each shift is from the perfect crystal's edge, aligned by the atoms' potentials midway between faults, and a narrowing over the gap means that the bands overlap. r²SCAN looked for the edges at the crystal's valleys and along lines of the plane's zone, and the other functionals took its best k-points, which are in the cell's first two reciprocal vectors. A share is a level's within 5 Å of a fault's middle, where 25% of the atoms lie. A level that the fault binds weakly or repels depends on the faults' spacing, and on the field that their steps of potential leave between them. A shift away from the gap comes from the repetition, and a lone fault has none. Against 12 measured falls of an exciton's energy at stacking faults, HSE06's narrowing had a median error of 23% (0.03 eV). It was within 15% for six of seven faults in 4H-SiC and 78% too large for the (4,1) fault, and 31 to 52% too small in GaN, ZnO and GaAs. Other boundaries' levels weren't checked. Cells half as long again moved five narrowings by 0.02 eV (14%) on average, and more than doubled 3C-SiC's, which is polar.", "HSE06": {"perfect_gap_eV": 3.487, "narrowing_eV": -0.027, "last_filled_level": {"shift_eV": 0.016, "share_near_a_fault": 0.48, "k_in_the_plane": [0.0, 0.0]}, "first_empty_level": {"shift_eV": 0.043, "share_near_a_fault": 0.04, "k_in_the_plane": [0.5, 0.0]}}, "r2SCAN": {"perfect_gap_eV": 3.126, "narrowing_eV": -0.027, "last_filled_level": {"shift_eV": 0.015, "share_near_a_fault": 0.47, "k_in_the_plane": [0.0, 0.0]}, "first_empty_level": {"shift_eV": 0.042, "share_near_a_fault": 0.04, "k_in_the_plane": [0.5, 0.0]}}, "TASK": {"perfect_gap_eV": 3.982, "narrowing_eV": -0.03, "last_filled_level": {"shift_eV": 0.014, "share_near_a_fault": 0.46, "k_in_the_plane": [0.0, 0.0]}, "first_empty_level": {"shift_eV": 0.043, "share_near_a_fault": 0.04, "k_in_the_plane": [0.5, 0.0]}}, "agreement_on_the_narrowing": "The methods agree on the sign. They span 0.003, or 11% of their mean size."}, "rise_in_an_electron's_potential_energy_across_the_fault_towards_the_cation_face_eV": {"r2SCAN": -0.011, "HSE06": -0.009, "PBEsol": -0.015, "LDA": -0.022}, "at_the_fault_r2SCAN": {"energy_for_each_cell_of_the_plane_meV": 25.6, "area_of_that_cell_ang2": 11.54, "on_the_coarser_mesh_mJ_per_m2": 35.6, "expansion_along_the_normal_ang": 0.034, "before_relaxing_mJ_per_m2": 37.4, "layers_by_cubic_or_hexagonal_stacking": "ccccccchchcccccc", "nearest_inequivalent_atoms": [{"element": "Se", "height_ang": -4.86, "stacking": "cubic", "neighbours_ang": "4 Be at 2.236", "bader_charge_e": -1.64}, {"element": "Be", "height_ang": -4.11, "stacking": "hexagonal", "neighbours_ang": "3 Se at 2.237, 1 Se at 2.247", "bader_charge_e": 1.64}, {"element": "Se", "height_ang": -1.87, "stacking": "hexagonal", "neighbours_ang": "3 Be at 2.237, 1 Be at 2.247", "bader_charge_e": -1.64}, {"element": "Be", "height_ang": -1.12, "stacking": "cubic", "neighbours_ang": "4 Se at 2.236", "bader_charge_e": 1.64}, {"element": "Se", "height_ang": 1.12, "stacking": "cubic", "neighbours_ang": "4 Be at 2.236", "bader_charge_e": -1.64}, {"element": "Be", "height_ang": 1.87, "stacking": "hexagonal", "neighbours_ang": "3 Se at 2.237, 1 Se at 2.247", "bader_charge_e": 1.64}, {"element": "Se", "height_ang": 4.11, "stacking": "hexagonal", "neighbours_ang": "3 Be at 2.237, 1 Be at 2.247", "bader_charge_e": -1.64}, {"element": "Be", "height_ang": 4.86, "stacking": "cubic", "neighbours_ang": "4 Se at 2.236", "bader_charge_e": 1.64}]}, "perfect_crystal_r2SCAN": {"space_group": "F-43m (216)", "unstrained_cell_to_which_the_indices_refer": {"a_ang": 5.163, "b_ang": 5.163, "c_ang": 5.163, "alpha": 90.0, "beta": 90.0, "gamma": 90.0}, "bulk_modulus_at_fixed_shape_and_sites_GPa": 80, "unstrained_gap_eV": 3.13, "atoms": [{"element": "Se", "neighbours_ang": "4 Be at 2.236", "bader_charge_e": -1.64}, {"element": "Be", "neighbours_ang": "4 Se at 2.236", "bader_charge_e": 1.64}]}, "structure_r2SCAN": {"space_group": "P3m1 (156)", "cell_ang": [[3.651, 0.0, 0.0], [1.825, 3.162, 0.0], [0.0, 0.0, 47.727]], "atoms_ang": ["Be 0.000 0.000 -0.016", "Se 0.000 0.000 2.219", "Be 3.651 2.108 2.964", "Se 3.651 2.108 5.200", "Be 1.825 1.054 5.945", "Se 1.825 1.054 8.181", "Be 0.000 0.000 8.926", "Se 0.000 0.000 11.161", "Be 3.651 2.108 11.906", "Se 3.651 2.108 14.142", "Be 1.825 1.054 14.887", "Se 1.825 1.054 17.123", "Be 0.000 0.000 17.868", "Se 0.000 0.000 20.103", "Be 3.651 2.108 20.854", "Se 3.651 2.108 23.100", "Be 0.000 0.000 23.849", "Se 0.000 0.000 26.082", "Be 1.825 1.054 26.833", "Se 1.825 1.054 29.080", "Be 0.000 0.000 29.828", "Se 0.000 0.000 32.062", "Be 3.651 2.108 32.807", "Se 3.651 2.108 35.043", "Be 1.825 1.054 35.788", "Se 1.825 1.054 38.023", "Be 0.000 0.000 38.768", "Se 0.000 0.000 41.004", "Be 3.651 2.108 41.749", "Se 3.651 2.108 43.985", "Be 1.825 1.054 44.730", "Se 1.825 1.054 46.965"]}, "run_times": ["r²SCAN relaxation of the perfect crystal, in the DFT code (2 atoms): 7 s on 8 vCPUs (AMD EPYC).", "r²SCAN relaxation of a fault, with single points of it and of the perfect crystal, in the DFT code (32 atoms): 190 s on 16 vCPUs (Intel Xeon 6975P-C).", "HSE06 single points on r²SCAN's structures, in the DFT code (32 atoms): 305 s on 16 vCPUs (Intel Xeon 6975P-C).", "PBEsol search for the perfect crystal's volume, in the DFT code (2 atoms): 4 s on 8 vCPUs (AMD EPYC).", "PBEsol single points on r²SCAN's structures, in the DFT code (32 atoms): 129 s on 16 vCPUs (Intel Xeon).", "LDA search for the perfect crystal's volume, in the DFT code (2 atoms): 4 s on 8 vCPUs (AMD EPYC).", "LDA single points on r²SCAN's structures, in the DFT code (32 atoms): 47 s on 16 vCPUs (Intel Xeon).", "TASK single points on r²SCAN's structures, in the DFT code (32 atoms): 190 s on 16 vCPUs (Intel Xeon)."]}